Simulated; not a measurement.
{"formula": "Mn2P", "space_group": "P4/nmm", "property": "electric field gradients and quadrupole couplings", "method": {"name": "r²SCAN", "program": "dft", "known_error": "In our tests on 74 crystals, none a known magnet or with a U, 83 quadrupole couplings lay typically 10% from the measured ones, but small ones can be far off, and in four salts with nearly degenerate d orbitals Fe's Mössbauer splittings were mostly 1.6 to 3 times too large."}, "notes": ["The gradients are for atoms at rest. Vzz is the tensor's principal value of largest size. A coupling is the size of eQVzz/h, for the isotope's tabulated quadrupole moment Q (Stone, IAEA, INDC(NDS)-0833, 2021). A site's number counts its element's sites in the structure's order.", "The gradients are those of the magnetic state, whose order, uneven filling of the orbitals or slight distortion can give a site a gradient or an asymmetry that the structure's symmetry forbids. Where it makes a site's atoms differ, the largest is given. An NQR line leaves out the hyperfine field of that order, which would split it.", "The remaining notes are on the crystal's structure and ground state.", "r²SCAN can give a metal moments that are too large, or that the real one lacks, and can choose the wrong order.", "r²SCAN's large moments on Mn made several metals' volumes over 5% too large in our tests."], "caution": "Some of these results are doubtful; see the notes after them.", "values": {"sites": {"Mn1": {"Vzz_1e21_V_per_m2": 1.38, "asymmetry": 0.0, "Vzz_axis": "along c", "isotope": "55Mn", "quadrupole_coupling_size_MHz": 11.0, "highest_NQR_line_MHz": 3.31}, "Mn2": {"Vzz_1e21_V_per_m2": -4.69, "asymmetry": 0.0, "Vzz_axis": "along c (towards a neighbouring P)", "isotope": "55Mn", "quadrupole_coupling_size_MHz": 37.4, "highest_NQR_line_MHz": 11.2}, "P": {"Vzz_1e21_V_per_m2": -2.8, "asymmetry": 0.0}}}, "structure": {"origin_choice": 2, "cell": {"a": 3.575, "c": 5.98}, "sites": [["Mn", "2a", 0.75, 0.25, 0], ["Mn", "2c", 0.25, 0.25, 0.3511], ["P", "2c", 0.25, 0.25, 0.7426]], "relaxed_in": "r²SCAN", "starting_structure": "a guess, made by putting other elements into a known structure and scaling its cell"}, "ground_state": {"method": "r²SCAN", "program": "dft", "energy_above_hull_meV_per_atom": 0, "magnetic_order": "antiferromagnetic"}, "notes_on_the_results": {"notes": ["By Löwdin's projections, Mn1's d orbitals hold 6.01 electrons, and dxy + dx²−y² − (dxz + dyz)/2 − dz² is +0.01, with z along the axis of Vzz; Mn2's d orbitals hold 5.68 electrons, and dxy + dx²−y² − (dxz + dyz)/2 − dz² is −0.03, with z along the axis of Vzz. These counts move charge from anions to cations, so they compare only between sites with like neighbours, and to about 0.03 electron. A positive imbalance makes Vzz more positive, but uneven p orbitals, which aren't counted, often outweigh it.", "At P, a coarser mesh of k-points may change the gradient by up to a quarter, or by 0.04 × 10²¹ V/m² where it is small."]}, "run_times": {"this_property": ["r²SCAN single point with electric field gradients, 2 runs (12 atoms, spin-polarised): 8 s (588 k-points) and 39 s (1,296 k-points) on 16 vCPUs.", "r²SCAN single point (12 atoms, 588 k-points, spin-polarised): 10 s on 16 vCPUs (AMD EPYC).", "Together these used 15 vCPU-minutes."]}}